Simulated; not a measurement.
{"reaction": "TeH(iPr) → TeH2 + propene", "what": "β-Hydride elimination from iPr in hydrido(isopropyl)tellurium, in the gas", "ligands": {"iPr": "isopropyl"}, "about": "Each species is calculated as one uncharged molecule in vacuum, in its lowest form found, whatever its form in a real solid, liquid or vapour. Molecules are chosen to fill series, and some have never been made.", "series": ["β-Hydride elimination from iPr in MH(iPr), in the gas", "β-Hydride elimination from X in TeHX, in the gas"], "method": {"program": "The DFT code, in Gaussian basis sets, with all electrons and scalar relativity (X2C).", "structures": "Shapes, conformers and spins were searched with the learned potential OrbMol-v2. The lowest few of each spin were then relaxed in PBE0-D3(BJ), which also gave the harmonic vibrations. That used x2c-TZVPPall on C and H, and the energies' basis on other atoms.", "energies": "Single points on those structures, each with a search for lower electronic states, in x2c-TZVPPall (quadruple zeta from K on) with added diffuse functions, and with no counterpoise correction. Open shells are unrestricted, and so is a singlet where that lowers it. Each species has the spin that is lowest in ωB97M-V, which is the main method. ωB97M(2) is a double hybrid.", "CCSD(T)": "On restricted Hartree–Fock orbitals, in x2c-TZVPPall, plus MP2's change on going to x2c-QZVPPall with added diffuse functions. Hf to Hg instead have cc-pwCVTZ-PP and cc-pwCVQZ-PP, with core potentials. The valence is correlated, with any shells just under it, and the rest is frozen. It isn't extrapolated to a complete basis.", "thermal_terms": "An ideal gas at 1 bar, of rigid rotors with PBE0-D3(BJ)'s unscaled harmonic vibrations. The entropy of modes under about 100 cm⁻¹ is damped by Grimme's formula. Only one conformer counts, so entropies and free energies of floppy molecules are rough. All the methods share these terms, and the spin–orbit shift.", "charges_and_bond_orders": "Intrinsic charges and spin populations come from the DFT code's own form of intrinsic atomic orbitals, and bond orders are Wiberg–Mayer indices in similar orbitals.", "spin_orbit_coupling": "Its shift is that of self-consistent two-component PBE0, in a triple-zeta basis with spin–orbit core potentials on heavy atoms. A light degenerate radical has its first-order lowering instead, and a free F, Cl or Br atom has its hydride's shift plus that lowering (an atom's from the DFT code's built-in PBE atom)."}, "check_against_measurements": "This kind of step is unchecked, as the check had no such case. On 16 measured enthalpies of reductive elimination (of H2, CH4, SiH4 or a halogen, mostly from groups 13 and 14), ωB97M-V is off by a mean of 11 kJ/mol (3.7%), and passes the marks that were set beforehand.", "check_of_the_search": "Of 139 random reactions that were searched again, with 2.5 times the effort and other random starts, 0 of 263 species and 2 of 32 saddles came out over 4 kJ/mol lower. The largest fall in a barrier was 41 kJ/mol (13%). The reaction enthalpies moved by a mean of 0.1 kJ/mol (0.04%). That leaves out 1 whose repeat hadn't ended.", "doubts": ["Some of these results are doubtful; see the notes after them."], "products_less_reactants": {"enthalpy_at_298_K_kJ_per_mol": {"ωB97M-V": 84.1, "PBE0-D3(BJ)": 96.6, "r²SCAN-D4": 88.3, "ωB97M(2)": 89.0, "CCSD(T)": 86.8}, "agreement": "The 5 values agree on its sign. They span 13 kJ/mol, or 15% of ωB97M-V's.", "its_parts_kJ_per_mol": {"ωB97M-V electronic energy": 102.0, "spin–orbit shift": 0.2, "PBE0-D3(BJ) zero-point energy": -22.2, "heating to 298 K": 3.9}, "PBE0-D3(BJ)_entropy_at_298_K_J_per_mol_K": 150, "ωB97M-V_Gibbs_energy_at_1_bar_kJ_per_mol": {"298 K": 39, "500 K": 9, "700 K": -21}, "D3(BJ)_dispersion's_part_of_PBE0's_value_kJ_per_mol": 11.0}, "barrier": {"path": "One step, in the reactant's spin, in which a hydrogen moves from the ligand's β carbon to the centre, through a four-membered ring. No other mechanism was searched, and one may be faster.", "search": "It's the lowest found in 16 tries with the learned potential OrbMol-v2, refined in PBE0-D3(BJ). It was followed downhill to both sides in PBE0-D3(BJ) too.", "check_against_measurements": "This reaction counts as unchecked, as the check had too few cases like it. A check on 9 measured activation energies (of β-hydride elimination from alkyls of B, Al and Ga, and of the decay of SiH4, Si2H6 and GeH4) missed its marks, as only 5 gave a saddle in PBE0. With ωB97M-V added for such saddles, 9 of the same cases give one, and ωB97M-V is off by a mean of 10 kJ/mol (6.3%), and most on Si2H6, whose saddle lies under its products. Its changes between like molecules are 83% off, and too few are clear for a verdict.", "from_the_separate_reactants_to_the_saddle_without_tunnelling": {"enthalpy_at_298_K_kJ_per_mol": {"ωB97M-V": 206.1, "PBE0-D3(BJ)": 191.0, "r²SCAN-D4": 170.6, "ωB97M(2)": 221.2}, "agreement": "The 4 values agree on its sign. They span 51 kJ/mol, or 25% of ωB97M-V's.", "no_value": {"CCSD(T)": "A species has opposed spins, which this run wasn't set up to hold."}, "its_parts_kJ_per_mol": {"ωB97M-V electronic energy": 232.4, "spin–orbit shift": -12.3, "PBE0-D3(BJ) zero-point energy": -17.1, "heating to 298 K": 3.2}, "PBE0-D3(BJ)_entropy_at_298_K_J_per_mol_K": 30, "ωB97M-V_Gibbs_energy_at_1_bar_kJ_per_mol": {"298 K": 197, "500 K": 193, "700 K": 189}, "D3(BJ)_dispersion's_part_of_PBE0's_value_kJ_per_mol": 3.1}, "saddle_in_PBE0-D3(BJ)": {"imaginary_wavenumber_cm⁻¹": 155, "breaking": [{"bond": "C–H", "length_Å": 1.132, "order": 0.82}, {"bond": "Te–C", "length_Å": 3.647, "order": 0.2}], "forming": [{"bond": "Te–H", "length_Å": 2.451, "order": 0.11}], "moving_hydrogen's_intrinsic_charge_e": 0.15, "centre's_intrinsic_charge_e": -0.14, "atoms_Å": "Te 0.000 0.000 0.000; H -0.975 1.317 0.272; C 1.602 -1.836 -2.417; C 2.540 -2.225 -1.378; C 3.730 -1.404 -1.083; H 0.925 -1.016 -2.029; H 0.937 -2.639 -2.730; H 2.093 -1.387 -3.284; H 2.282 -3.042 -0.715; H 4.371 -1.852 -0.326; H 3.424 -0.411 -0.721; H 4.324 -1.223 -1.986"}}, "rates": {"method": "Transition-state theory for this one path, with no tunnelling or recrossing. It's capped where the step or its reverse would outrun the collisions of hard spheres 5 Å across. It's the forward rate alone, in the high-pressure limit, so a small molecule at a reactor's pressure can be far slower, and a surface far faster. The rates aren't checked against measurements, and an error of 10 kJ/mol changes one 8-fold at 300 °C. The methods share their entropies, whose error can be tenfold too, and isn't in the spread.", "200 °C": {"log10_of_the_rate_per_s": {"ωB97M-V": -8.4, "PBE0-D3(BJ)": -6.7, "r²SCAN-D4": -4.5, "ωB97M(2)": -10.0}, "spread_across_methods_in_powers_of_ten": 5.6, "in_ωB97M-V": {"set_by": "the saddle", "ΔH_kJ_per_mol": 207, "log10_of_the_prefactor_of_exp(−ΔH/RT)_per_s": 14.4}}, "300 °C": {"log10_of_the_rate_per_s": {"ωB97M-V": -4.4, "PBE0-D3(BJ)": -3.0, "r²SCAN-D4": -1.2, "ωB97M(2)": -5.8}, "spread_across_methods_in_powers_of_ten": 4.6, "in_ωB97M-V": {"set_by": "the saddle", "ΔH_kJ_per_mol": 207, "log10_of_the_prefactor_of_exp(−ΔH/RT)_per_s": 14.5}}, "400 °C": {"log10_of_the_rate_per_s": {"ωB97M-V": -1.6, "PBE0-D3(BJ)": -0.4, "r²SCAN-D4": 1.2, "ωB97M(2)": -2.8}, "spread_across_methods_in_powers_of_ten": 3.9, "in_ωB97M-V": {"set_by": "the saddle", "ΔH_kJ_per_mol": 207, "log10_of_the_prefactor_of_exp(−ΔH/RT)_per_s": 14.4}}}, "species": [{"species": "TeH(iPr)", "name": "hydrido(isopropyl)tellurium", "formula": "C3H8Te", "spin": "singlet", "starts_relaxed": {"by the learned potential": 24, "by DFT, until clearly higher": 2}, "in_PBE0-D3(BJ)": {"bonds_to_the_centre": [{"ligand": "H", "count": 1, "distances_Å": {"Te–H": 1.659}, "bond_order": 0.99, "relaxed_force_constant_N_per_m": 271, "ligand's_intrinsic_charge_e": -0.03}, {"ligand": "iPr", "count": 1, "distances_Å": {"Te–C": 2.171}, "bond_order": 0.95, "relaxed_force_constant_N_per_m": 186, "ligand's_intrinsic_charge_e": -0.07}], "angles_degrees": {"C–Te–H": [94]}, "centre's_charge_e": {"intrinsic": 0.1, "Bader": 0.37}, "dipole_moment_D": 1.6, "highest_filled_level_eV": -6.04, "orbital_gap_eV": 5.3, "zero_point_energy_kJ_per_mol": 262.7, "entropy_at_298_K_J_per_mol_K": 343, "strongest_harmonic_infrared_bands_[cm⁻¹,km/mol]": [[1176, 33], [1226, 39], [2146, 50], [3027, 34], [3036, 30]], "atoms_Å": "Te 0.000 0.000 0.000; H -1.234 -0.753 -0.814; C 1.056 -0.027 -2.882; C 1.486 -0.486 -1.506; C 2.798 0.136 -1.069; H 0.923 1.056 -2.910; H 0.118 -0.489 -3.193; H 1.823 -0.294 -3.618; H 1.566 -1.573 -1.476; H 3.116 -0.218 -0.087; H 2.726 1.226 -1.033; H 3.585 -0.118 -1.787"}}, {"species": "TeH2", "name": "tellurium dihydride", "formula": "H2Te", "spin": "singlet", "starts_relaxed": {"by the learned potential": 8, "by DFT, until clearly higher": 3}, "in_PBE0-D3(BJ)": {"bonds_to_the_centre": [{"ligand": "H", "count": 2, "distances_Å": {"Te–H": 1.656}, "bond_order": 1.0, "relaxed_force_constant_N_per_m": 276, "ligand's_intrinsic_charge_e": -0.01}], "angles_degrees": {"H–Te–H": [90]}, "centre's_charge_e": {"intrinsic": 0.01, "Bader": 0.42}, "dipole_moment_D": 0.21, "highest_filled_level_eV": -6.61, "orbital_gap_eV": 5.82, "zero_point_energy_kJ_per_mol": 31.2, "entropy_at_298_K_J_per_mol_K": 228, "strongest_harmonic_infrared_bands_[cm⁻¹,km/mol]": [[885, 11], [2166, 65]], "atoms_Å": "Te 0.000 0.000 0.000; H -1.625 -0.121 -0.298; H 0.257 -1.462 -0.734"}}, {"species": "propene", "name": "propene", "formula": "C3H6", "smiles": "C=CC", "spin": "singlet"}], "notes_on_the_results": {"doubts": ["In ωB97M-V, the saddle is a mixture of spins (⟨S²⟩ is 0.89, against 0.00 for a pure singlet), and its energy isn't corrected for that.", "CCSD(T) is unsure for the saddle, whose T1 diagnostic is 0.072."]}, "run_times": ["search over shapes, conformers and spins, with the learned potential OrbMol-v2, 3 runs (3 to 12 atoms): 14 to 35 s each on 4 vCPUs (AMD EPYC).", "PBE0-D3(BJ) relaxations and vibrations, in the DFT code, 3 runs (3 to 12 atoms): 12 to 150 s each on 4 vCPUs (AMD EPYC).", "single points in four functionals, with PBE0's charges and bond orders, in the DFT code, 4 runs (3 to 12 atoms): 13 to 221 s each on 4 vCPUs (AMD EPYC).", "PBE0 single points without and with spin–orbit coupling, in the DFT code, 4 runs (3 to 12 atoms): 3 to 91 s each on 4 vCPUs (AMD EPYC).", "CCSD(T) in a triple-zeta basis, and MP2 in a quadruple-zeta one, in the DFT code, 2 runs (12 atoms): 39 to 73 s each on 16 vCPUs (AMD EPYC).", "CCSD(T) in a triple-zeta basis, and MP2 in a quadruple-zeta one, in the DFT code (3 atoms): 4 s on 4 vCPUs (AMD EPYC).", "CCSD(T) in a triple-zeta basis, and MP2 in a quadruple-zeta one, in the DFT code (9 atoms): 7 s on 8 vCPUs (AMD EPYC).", "search for the saddle point, with the learned potential OrbMol-v2 (12 atoms): 198 s on 4 vCPUs (AMD EPYC).", "PBE0-D3(BJ) saddle search and vibrations, in the DFT code (12 atoms): 660 s on 4 vCPUs (AMD EPYC)."]}